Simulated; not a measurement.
{"material": "amorphous SiO₂", "defect": "interstitial Ag", "method": "These results are calculated by density functional theory, in the hybrid HSE06 unless a key names another functional. The film is modelled by 6 periodic cells, with no surface, which were chosen from 12 for a low energy, a wide gap and few dangling bonds. First the learned potential PET-MAD-S 1.6 quenched them from the melt at about 80 K/ps, with springs to keep hot anions from pairing. r²SCAN then aged each by keeping whichever of over 100 local disturbances lowered it, and r²SCAN+rVV10 relaxed it to zero stress. Plain r²SCAN then relaxed its atoms once more. Each site is a random hollow of a cell. The film only relaxes about the defect, and isn't melted or annealed with it, so an impurity that was there during growth may be bonded otherwise. The search can move the defect by a bond or more, and to another place at each charge. Our plane-wave PAW DFT code relaxed each charge at fixed volume and spin, first in r²SCAN (500 eV) from distorted starts and from the neighbouring charges' structures, and then in HSE06 (450 eV) from the best of those, at the k-point (¼, ¼, ¼), with Γ too for the band edges. Spin–orbit coupling and zero-point motion are left out. Charged cells have Kumagai and Oba's correction, and vertical levels that of Gake et al., both in our own code, with the film's dielectric constants from perturbation theory in r²SCAN, at Γ in one to three of its cells.", "known_error": "In our tests, mostly on vacancies, H and main-group guests in oxides and nitrides, a site's thermodynamic level in HSE06 moved by 0.05 eV in VASP at the same structures (root mean square), by 0.2 in a cell four times as large, and by 0.2 with 60% more starts, which moved a mean of six sites by 0.1. Most hardly moved, and a few by 1 eV or more. Those starts moved HSE06's vertical levels by 0.4 eV, and formation energies in both HSE06 and r²SCAN by 0.2, apart from two sites in Si₃N₄. Where we compared them, HSE06's gaps of such cells lay from about 1.5 eV under measured ones (SiO₂ and AlN) to about 1 over (Nb₂O₅), so whether a level near an edge is in a real film's gap isn't settled.", "check_against_measurements": "In HSE06, eleven vertical levels in amorphous oxides were 0.9 eV from measured absorption, photoemission and detrapping energies (root mean square), which misses our bar of 0.6, though an absorption also has the attraction that these leave out. The error in a change was 1.2 eV, against 2.1 for predicting none. HSE06's thermodynamic levels in two silicate glasses failed against redox potentials in melts: under 80% of pairs were in order, and changes were worse than predicting none. A melt compensates each charge and these cells don't, and the errors follow the defect's charge, by about 1 eV for each unit.", "warnings": ["Some of these results are doubtful; see the notes after them."], "definitions": "A level is the Fermi level at which two relaxed charges are equal in energy, whatever barrier lies between them. A vertical level keeps the atoms of its first charge, and has no attraction between electron and hole. Each method's edges are its own highest filled and lowest empty levels of the same cell with nothing added. They can be tail states, and they and the film's own traps can lie on the miscoordinated atoms that a fast quench leaves. U is the level at which a charge gains an electron less that at which it loses one. It is given only at sites where every carrier is on or beside the defect, and the spin on the Ag changes in both steps with no bond between anions made or broken, so its mean needn't be the difference of the mean levels. A carrier counts as spread if under about half of it lies in a sphere of 15 atoms' volume. So small a cell can't hold a shallow, hydrogen-like state. A state with no unpaired electron is spin-restricted. Each method has its own state of each charge, which is the lowest that it found, except that one with a spread carrier has to be 0.7 eV lower to count, and one with a carrier trapped elsewhere 0.5 eV. Charges that weren't tried can be lower, as the film itself can trap further carriers. A bond is any contact within 0.45 Å of the covalent radii's sum that no third atom bridges at over 80°. Formation energies have the Fermi level at the method's own valence edge, and exchange atoms with fcc Ag. They leave out what the glass itself gained, where undoing the defect shows a gain. If the Ag held all the change, its formal valence would be the charge. An atom's spin or share is that in its Voronoi cell.", "charges_tried": ["+2", "+1", "0", "−1"], "charges_left_out_as_too_large_for_the_cell": ["+3"], "site": "3 of 6", "place_angstrom": [10.44, 6.52, 6.52], "the_host_cells_atoms_by_number_of_bonds_in_r2scan": {"O": {"2": 72}, "Si": {"4": 36}}, "structure_before_relaxing_made_from_the_r2scan_host": {"lattice_angstrom": [[11.573, 0.278, -0.173], [0.278, 11.647, -0.398], [-0.173, -0.398, 12.012]], "positions_angstrom": {"O1": [11.55, 1.8, 0.83], "O2": [6.22, 11.76, 7.34], "O3": [9.06, 4.94, 7.55], "O4": [9.46, 1.67, 4.5], "O5": [2.82, 9.29, 10.07], "O6": [7.83, 0.16, 9.58], "O7": [5.97, 9.45, 3.18], "O8": [5.04, 8.09, 9.3], "O9": [9.36, 8.62, 0.98], "O10": [10.92, 0.62, 6.37], "O11": [7.13, 5.08, 9.16], "O12": [0.29, 8.32, 0.13], "O13": [6.18, 2.17, 6.28], "O14": [11.46, 4.52, 8.47], "O15": [6.84, 6.25, 6.73], "O16": [9.42, 6.23, 2.07], "O17": [9.95, 2.42, 8.13], "O18": [7.97, 3.73, 5.26], "O19": [4.25, 6.67, 6.3], "O20": [4.4, 7.66, 2.12], "O21": [3.64, 11.32, 11.55], "O22": [7.16, 9.54, 8.37], "O23": [1.06, 10.72, 11.32], "O24": [9.03, 8.34, 3.58], "O25": [0.81, 1.28, 8.5], "O26": [10.84, 4.31, 1.14], "O27": [2.21, 3.88, 9.85], "O28": [11.27, 8.5, 5.04], "O29": [9.69, 3.98, 3.41], "O30": [7.28, 8.12, 10.61], "O31": [9.84, 0.25, 11.17], "O32": [7.1, 7.46, 2.0], "O33": [9.38, 9.54, 9.69], "O34": [6.67, 11.41, 4.75], "O35": [1.03, 6.26, 1.43], "O36": [5.77, 2.05, 1.22], "O37": [2.91, 9.65, 0.79], "O38": [0.55, 5.64, 10.83], "O39": [10.62, 11.47, 8.32], "O40": [3.7, 2.53, 2.79], "O41": [3.81, 9.52, 7.5], "O42": [4.88, 0.26, 3.14], "O43": [10.87, 10.9, 0.81], "O44": [11.3, 9.16, 2.58], "O45": [2.97, 0.24, 9.46], "O46": [2.83, 4.79, 7.46], "O47": [3.2, 2.32, 7.94], "O48": [2.83, 7.27, -0.07], "O49": [8.33, 0.5, 6.56], "O50": [5.54, 6.06, 10.92], "O51": [5.14, 8.74, -0.09], "O52": [2.07, 9.24, 5.57], "O53": [10.55, 3.68, 5.95], "O54": [6.18, 2.53, 3.71], "O55": [4.28, 10.4, 4.9], "O56": [2.76, 7.27, 8.41], "O57": [4.34, 1.89, 10.96], "O58": [8.51, 7.28, 8.47], "O59": [1.81, 7.33, 3.75], "O60": [1.57, 6.69, 6.22], "O61": [5.64, 11.17, 9.85], "O62": [9.91, 10.68, 4.3], "O63": [0.06, 3.0, 11.02], "O64": [4.72, 4.18, 9.17], "O65": [2.75, 4.99, 2.92], "O66": [5.87, 7.0, 4.3], "O67": [11.7, 5.56, 3.37], "O68": [1.82, 3.33, 1.11], "O69": [5.49, 4.56, 5.28], "O70": [2.43, 0.01, 6.89], "O71": [6.23, 3.59, 11.29], "O72": [4.28, 4.17, 0.85], "Si73": [10.28, 3.91, 7.55], "Si74": [9.55, 11.15, 9.48], "Si75": [2.54, 10.13, 11.44], "Si76": [1.23, 6.99, 0.02], "Si77": [10.85, 9.31, 1.02], "Si78": [2.36, 0.97, 8.18], "Si79": [3.82, 8.29, 0.74], "Si80": [5.73, 7.65, 10.69], "Si81": [1.28, 7.89, 5.18], "Si82": [9.57, 0.42, 5.51], "Si83": [10.37, 9.19, 3.91], "Si84": [8.11, 8.6, 9.3], "Si85": [7.85, 5.89, 7.96], "Si86": [3.59, 8.6, 8.82], "Si87": [5.63, 6.13, 5.65], "Si88": [6.75, 11.07, 8.69], "Si89": [8.7, 7.67, 2.13], "Si90": [5.91, 4.7, 10.13], "Si91": [0.65, 4.19, 10.08], "Si92": [2.87, 6.34, 7.09], "Si93": [5.47, 10.8, 3.89], "Si94": [10.89, 1.11, 7.92], "Si95": [5.82, 7.87, 2.92], "Si96": [3.24, 10.19, 6.12], "Si97": [6.72, 0.65, 6.44], "Si98": [4.03, 0.35, 10.66], "Si99": [0.32, 3.05, 0.6], "Si100": [9.45, 3.27, 4.8], "Si101": [10.43, 5.05, 2.49], "Si102": [5.29, 3.13, 0.09], "Si103": [1.47, 5.98, 2.95], "Si104": [3.26, 3.78, 8.63], "Si105": [3.12, 3.77, 1.92], "Si106": [5.14, 1.8, 2.71], "Si107": [6.44, 3.27, 5.12], "Si108": [11.2, 0.36, 0.21], "Ag109": [10.44, 6.52, 6.52]}}, "gap_in_hse06_ev": 7.48, "gap_in_r2scan_ev": 6.37, "levels": [{"charges": "+2/+1", "above_valence_edge_in_hse06_ev": -0.81, "below_conduction_edge_in_hse06_ev": 8.28, "notes_on_hse06": ["Here it lies below the valence edge, so charge +2 is at best metastable."]}, {"charges": "+1/0", "above_valence_edge_in_hse06_ev": 4.99, "below_conduction_edge_in_hse06_ev": 2.49, "above_valence_edge_in_r2scan_ev": 4.08}, {"charges": "0/−1", "above_valence_edge_in_hse06_ev": 6.34, "below_conduction_edge_in_hse06_ev": 1.14, "above_valence_edge_in_r2scan_ev": 5.27}], "vertical_levels": [{"from_charge": "+2", "to_charge": "+1", "above_valence_edge_in_hse06_ev": 0.44, "below_conduction_edge_in_hse06_ev": 7.04}, {"from_charge": "+1", "to_charge": "0", "above_valence_edge_in_hse06_ev": 6.19, "below_conduction_edge_in_hse06_ev": 1.28}, {"from_charge": "0", "to_charge": "+1", "above_valence_edge_in_hse06_ev": 3.92, "below_conduction_edge_in_hse06_ev": 3.56}, {"from_charge": "0", "to_charge": "−1", "above_valence_edge_in_hse06_ev": 7.47, "below_conduction_edge_in_hse06_ev": 0.01}, {"from_charge": "−1", "to_charge": "0", "above_valence_edge_in_hse06_ev": 4.54, "below_conduction_edge_in_hse06_ev": 2.94}], "u_by_charge_in_hse06_ev": {"+1": 5.79, "0": 1.36}, "states_in_hse06": [{"charge": "+2", "unpaired_electrons": 1, "carriers": "on or beside the defect", "correction_included_in_hse06_ev": 2.14, "bonds_of_the_added_Ag": "O at 2.17, O at 2.23, O at 2.27 Å", "atoms_with_most_spin": [{"atom": "Ag109", "spin": 0.5}, {"atom": "O53", "spin": 0.18, "from_the_added_atom_angstrom": 2.2, "bonds": "Si at 1.73, Si at 1.74, Ag at 2.17 Å"}, {"atom": "O67", "spin": 0.1, "from_the_added_atom_angstrom": 2.2, "bonds": "Si at 1.69, Si at 1.70, Ag at 2.23 Å"}], "other_minima": [{"uncorrected_energy_over_this_in_hse06_ev": 0.2, "unpaired_electrons": 1, "carriers": "some trapped elsewhere in the film"}], "unpaired_electrons_tried_in_either_method": [1], "starts": {"HSE06": 3, "r²SCAN": 17}, "largest_force_ev_per_angstrom": 0.009, "relaxed_positions_of_atoms_that_moved_over_0.15_angstrom": {"O3": [9.21, 5.17, 7.4], "O4": [9.64, 1.64, 4.57], "O11": [7.24, 4.96, 9.04], "O17": [9.92, 2.49, 7.96], "O28": [11.23, 8.22, 5.06], "O31": [9.76, 0.19, 11.36], "O39": [10.6, 11.62, 8.49], "O43": [10.96, 10.9, 0.97], "O50": [5.65, 6.06, 10.76], "O53": [10.61, 3.9, 5.88], "O62": [9.95, 10.57, 4.44], "Ag109": [10.84, 6.02, 5.46]}}, {"charge": "+1", "unpaired_electrons": 0, "carriers": "on or beside the defect", "lowest_of_the_charges_tried_at_fermi_levels": "below 4.99 eV", "formation_energy_in_r2scan_ev": -1.35, "correction_included_in_hse06_ev": 0.66, "bonds_of_the_added_Ag": "O at 2.51, O at 2.54 Å", "other_minima": [{"uncorrected_energy_over_this_in_hse06_ev": 0.05, "unpaired_electrons": 0}], "unpaired_electrons_tried_in_either_method": [0, 2], "starts": {"HSE06": 2, "r²SCAN": 12}, "largest_force_ev_per_angstrom": 0.044, "relaxed_positions_of_atoms_that_moved_over_0.15_angstrom": {"O31": [9.8, 0.13, 11.26], "Ag109": [10.87, 7.08, 7.33]}}, {"charge": "0", "unpaired_electrons": 1, "carriers": "on or beside the defect", "lowest_of_the_charges_tried_at_fermi_levels": "above 4.99 eV and below 6.34 eV", "formation_energy_in_r2scan_ev": 2.73, "bonds_of_the_added_Ag": "none", "atoms_with_most_spin": [{"atom": "Ag109", "spin": 0.65}], "unpaired_electrons_tried_in_either_method": [1], "starts": {"HSE06": 2, "r²SCAN": 21}, "largest_force_ev_per_angstrom": 0.005, "relaxed_positions_of_atoms_that_moved_over_0.15_angstrom": {"Ag109": [11.51, 8.34, 8.26]}}, {"charge": "−1", "unpaired_electrons": 0, "carriers": "on or beside the defect", "lowest_of_the_charges_tried_at_fermi_levels": "above 6.34 eV", "formation_energy_in_r2scan_ev": 8.01, "correction_included_in_hse06_ev": 0.15, "bonds_of_the_added_Ag": "Si at 2.50 Å", "unpaired_electrons_tried_in_either_method": [0], "starts": {"HSE06": 1, "r²SCAN": 21}, "largest_force_ev_per_angstrom": 0.033, "relaxed_positions_of_atoms_that_moved_over_0.15_angstrom": {"O1": [11.38, 1.83, 0.87], "O5": [2.78, 9.13, 10.35], "O8": [4.83, 8.51, 9.27], "O23": [1.13, 10.79, 11.56], "O30": [7.11, 8.13, 10.48], "O31": [9.95, 0.2, 11.08], "O37": [3.0, 9.68, 0.98], "O39": [10.5, 11.4, 8.21], "O41": [3.88, 9.4, 7.23], "O42": [5.03, 0.3, 3.04], "O46": [2.76, 4.73, 7.33], "O48": [2.8, 7.27, 0.08], "O50": [5.28, 6.18, 10.54], "O52": [2.07, 9.33, 5.26], "O54": [6.32, 2.56, 3.61], "O55": [4.24, 10.54, 4.75], "O56": [2.99, 7.07, 8.5], "O64": [4.72, 4.09, 8.98], "O68": [1.74, 3.21, 1.28], "O69": [5.58, 4.57, 5.13], "O71": [6.06, 3.76, 11.23], "O72": [4.13, 4.16, 0.8], "Si75": [2.59, 10.11, 11.59], "Si80": [5.51, 7.79, 10.51], "Si86": [3.22, 8.72, 8.72], "Si90": [5.78, 4.77, 9.98], "Ag109": [12.42, 9.64, 8.08]}}], "notes_on_the_results": {"warnings": ["HSE06 often shares a hole between two O in silica, as at five of our six sites of Al there, where spin resonance finds it on one."]}}